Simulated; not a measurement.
{"formula": "LaMn2Ge2", "space_group": "I4/mmm", "property": "vacancy", "of": {"defect": "Ge vacancy", "charge": 0}, "method": {"name": "r²SCAN supercell, relaxed in a fixed cell", "program": "dft", "known_error": "In 25 pure metals the vacancy's energy was 0.3 eV from the measured one on average and up to 1.1 eV off; no alloy or metallic compound was checked, and of magnetic compounds only two oxides, whose O vacancies were 0.3 and 0.9 eV too high."}, "notes": ["It is in an antiferromagnetic supercell of 100 atoms that repeats every 9.5 Å.", "In the compound the chemical potential of Ge is at most its element's, and wherever it is lower, the vacancy costs less by as much.", "The remaining notes are on the crystal's structure and ground state.", "r²SCAN can give a metal moments that are too large, or that the real one lacks, and can choose the wrong order.", "r²SCAN's large moments on Mn made several metals' volumes over 5% too large in our tests."], "caution": "The crystal's structure or ground state is in some doubt; see the notes after the results.", "structure": {"cell": {"a": 4.235, "c": 11}, "sites": [["La", "2a", 0, 0, 0], ["Mn", "4d", 0, 0.5, 0.25], ["Ge", "4e", 0, 0, 0.3798]], "relaxed_in": "r²SCAN", "starting_structure": "a calculated one from the Materials Project"}, "values": {"formation_energy_with_its_atom_put_in_its_element_eV": 2.24, "the_same_with_no_atom_moved_eV": 2.39, "element_as": "Ge (space group Fd-3m)", "change_of_net_moment_muB": 0.0}, "ground_state": {"method": "r²SCAN", "program": "dft", "energy_above_hull_meV_per_atom": 0, "magnetic_order": "antiferromagnetic"}, "notes_on_the_results": {"notes": ["A magnetic order or a slight distortion makes its Ge atoms unlike, and this is the cheapest that was calculated.", "Relaxing moves the nearest atoms: 4 Mn by 0.12 Å inwards; 1 Ge by 0.10 Å inwards.", "A learned potential (PET-OMat) gave DFT its first guesses, and found no other low minimum by pushing the atoms around this vacancy. Also relaxed: another Ge, 0.24 eV higher (its largest move is Mn's 0.13 Å). That comparison is only on the relaxation's coarser k-points.", "The remaining notes are on the crystal's structure and ground state.", "In its magnetic order, a distortion shifts atoms by up to 0.03 Å, which is averaged out in the structure that is given."]}, "run_times": {"this_property": ["The learned potential PET-OMat, relaxations of a supercell with a vacancy (99 atoms, 2 defect positions): 80 s on 16 vCPUs (AMD EPYC).", "r²SCAN relaxation in a fixed cell, 3 runs (9 k-points, spin-polarised): from 4.2 min (100 atoms, 5 steps) to 8.1 min (99 atoms, 4 steps) on 16 vCPUs (AMD EPYC), summing to 20 min.", "r²SCAN single point, 3 runs (spin-polarised): from 81 s (20 atoms, 360 k-points) to 3.1 min (99 atoms, 9 k-points) on 16 vCPUs (AMD EPYC), summing to 7.5 min.", "r²SCAN single point (20 atoms, 45 k-points, spin-polarised): 43 s on 4 vCPUs (AMD EPYC).", "r²SCAN single point (99 atoms, 72 k-points, spin-polarised): 14 min on 32 vCPUs (Intel Xeon).", "Together these used 15 vCPU-hours.", "Its runs, timed or not, include those on the perfect crystal, but not any shared ones behind its element's energy."]}}